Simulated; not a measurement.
{"formula": "KGa3Cl8", "space_group": "C2/m", "property": "effective masses", "method": {"name": "r²SCAN+rVV10 without spin–orbit coupling or phonons, as the bare bands' conductivity masses, averaged over each edge's carriers at 300 K", "program": "The DFT code and BoltzTraP2 26.3.1", "known_error": "We have no test on bands as narrow as its holes', whose masses depend strongly on the functional, and whose real carriers often hop as small polarons, while in our tests the electrons' masses of 12 semiconductors were 8% off HSE06's."}, "notes": ["A carrier's mass is the harmonic mean over directions.", "The distance to the next band is the least at one k-point, among the states within 0.1 eV of the edge.", "Coordinates of k are in the reciprocal axes of the conventional cell.", "The remaining notes are on the crystal's structure and ground state.", "The gap of a halide in r²SCAN+rVV10 is typically 25 to 35% too narrow, by our tests."], "caution": "Some of these results are doubtful; see the notes after them.", "values": {"electron_mass_mₑ": 1.5, "electron_masses_by_direction_mₑ": {"along b": 1.1, "at 21° from the normal to the bc plane": 1.3, "at 21° from c": 3.0}, "electron_density_of_states_mass_mₑ": 2.3, "effective_density_of_conduction_states_at_300_K_per_cm3": 9e+19, "conduction_bottom_at": "near k = (0.32, 0, −0.02)", "distance_to_the_next_conduction_band_eV": 0.21, "hole_mass_mₑ": 6.6, "hole_masses_by_direction_mₑ": {"along b": 3.3, "at 17° from the normal to the bc plane": 8.3, "at 17° from c": 28}, "hole_density_of_states_mass_mₑ": 14, "effective_density_of_valence_states_at_300_K_per_cm3": 1.3e+21, "valence_top_at": "near k = (0.28, 0.37, 0.17)", "distance_to_the_next_valence_band_eV": 0.65}, "structure": {"cell": {"a": 9.857, "b": 7.133, "c": 9.919, "beta": 91.59}, "sites": [["K", "2a", 0, 0, 0], ["Ga", "2c", 0, 0, 0.5], ["Ga", "4i", 0.4263, 0, 0.7437], ["Cl", "4i", 0.3078, 0, 0.5556], ["Cl", "4i", 0.3187, 0, 0.9328], ["Cl", "8j", 0.0556, 0.2497, 0.7448]], "relaxed_in": "r²SCAN+rVV10", "starting_structure": "a calculated one from the Alexandria database"}, "ground_state": {"method": "r²SCAN+rVV10", "program": "dft", "energy_above_hull_meV_per_atom": 45, "magnetic_order": "none"}, "notes_on_the_results": {"notes": ["HSE06 puts the valence top at zone-boundary point k = (0.5, 0.5, 0), so the holes' masses may differ from these.", "The remaining notes are on the crystal's structure and ground state.", "The crystal's relaxation moved far from the starting structure."]}, "run_times": {"this_property": ["r²SCAN+rVV10 single point with band energies, 5 runs (12 atoms, 30 k-points): from 7 s (bands at 43 k-points) to 21 s (bands at 259 k-points) on 16 vCPUs, summing to 64 s.", "r²SCAN+rVV10 single point with band energies (12 atoms, 30 k-points, bands at 2 k-points): 10 s on 4 vCPUs (Intel Xeon).", "BoltzTraP2, band interpolation and Boltzmann transport (12 atoms, 3 bands, 556 irreducible k-points): 3 s on 4 vCPUs (Intel Xeon).", "Together these used 18 vCPU-minutes."]}}